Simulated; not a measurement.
{"material": "YB4", "space_group": "P4/mbm (127)", "method": "Plane-wave PAW DFT in our DFT code, on a perfect, fully ordered crystal, which may really be disordered, or stable only at another pressure or temperature. The main method, r²SCAN, relaxed it at 0 K within its space group, and searched its primitive cell for a lower electronic or magnetic state. Its Fermi surface is in r²SCAN, PBEsol, LAK (the meta-GGA of Lebeda, Aschebrock and Kümmel), HSE06 and r²SCAN with spin–orbit coupling, all from that structure and any moments, with no further search. Spin–orbit coupling is left out unless it's named. The interpolated bands were cut into sheets at a row of energies, for a thermal mean at 295 K, and Chambers's formula was summed over the electrons' semiclassical orbits on them, without magnetic breakdown. Except in any section on phonons, the scattering isn't calculated. Every state is assumed to have either the same mean free path λ or the same relaxation time, whose size then cancels from the weak-field Hall coefficient. In r²SCAN with spin–orbit coupling the sheets are the program's coarser ones, since the run with the usual ones failed. The Hall tensors for assumed scattering in r²SCAN with spin–orbit coupling, at 295 K, and any bands' parts of them, come instead from further runs, in which our own code summed the weak-field limit of Chambers's formula over the sheets' triangles, with no orbits. Those sheets were cut at the usual accuracy, though in r²SCAN with spin–orbit coupling without the program's optional refinement.", "definitions": "The Hall tensor R is that of E = (R B) × J, and is negative for electrons. Its mean is a third of its trace. The Hall density is 1/|eR|, from that mean, and counts the carriers only for a single round pocket. ρλ is the resistivity times an equal path, and its mean is that of the mean conductivity. The Hall mobility is the size of the mean R over the mean resistivity, so in an anisotropic metal it mixes directions. It's left out where the anisotropy is extreme, or puts it above the mobility for every choice of axes. The ballistic conductance is per area of the named plane. x lies along a, y in the plane of a and b, and z at right angles to both.", "tests": "Our tests, as shares of a Hall tensor's largest component (or of 0.5e-10 m³/C, if that is more), for assumed scattering: in the main method, finer meshes and sheets moved about 4,000 metals' tensors at 0 K by a median 0.3%, about one in 100 by over 10%, and the worst by 56%. Our own sum over the triangles stands in for the orbits where the usual sheets failed, where ρλ differs over tenfold between directions, or where the tensors at 0 and 295 K lie very far apart. In PBEsol, VASP with BoltzTraP2 repeated 131 cells of up to 8 atoms within a median 2.5% for equal paths and 5% for equal times, though a tenth were over about 20% off, and the worst 73%. The finer settings moved the mean transverse magnetoresistance at 100 T nm by a median 0.3% of itself and up to 20%, where it's over 0.001%. HSE06's k-mesh is twice as coarse as the others', and neither it nor the phonons' meshes were tested.", "lab_check": "Our Hall coefficients missed their lab check, which was fixed beforehand for equal paths. In 15 nonmagnetic compounds at room temperature, two of them silicides and none an aluminide, the main method's differed from the measured ones by a median 59%, with one sign wrong, and 5 of 14 elements' signs were wrong too. For equal times the compounds' differed by 57%, with no sign wrong. With the phonons' own scattering they differed by 39%, with no sign wrong, in the 14 that gave a value. Most of the measurements are of films or were read off figures, and three doubtful ones were left out. Other studies of three of our worst misses, which we looked for only afterwards, differ from those used by up to tenfold and lie nearer to ours, so these figures may overstate our errors up to twofold.", "series": ["The B–Y system: Hall coefficients"], "doubts": ["Some of these results are doubtful; see the notes after them."], "with_the_phonons'_scattering": "Its phonons weren't calculated, so its stability is unchecked too.", "Hall_coefficient_at_295_K_for_assumed_scattering_1e-10_m3_C": {"r²SCAN": {"equal_mean_free_paths": {"field along a": -1.05, "field along c": -16.5, "mean": -6.19}, "equal_relaxation_times": {"field along a": -3.46, "field along c": -20.9, "mean": -9.28}}, "PBEsol": {"equal_mean_free_paths": {"field along a": -1.57, "field along c": -14.3, "mean": -5.81}, "equal_relaxation_times": {"field along a": -4.43, "field along c": -20.5, "mean": -9.81}}, "LAK": {"equal_mean_free_paths": {"field along a": -1.04, "field along c": -16.6, "mean": -6.23}, "equal_relaxation_times": {"field along a": -3.49, "field along c": -20.7, "mean": -9.22}}, "HSE06": {"equal_mean_free_paths": {"field along a": -1.84, "field along c": -15.4, "mean": -6.36}, "equal_relaxation_times": {"field along a": -5.09, "field along c": -21.3, "mean": -10.5}}, "r²SCAN with spin–orbit coupling": {"equal_mean_free_paths": {"field along a": -1.06, "field along c": -16.5, "mean": -6.21}, "equal_relaxation_times": {"field along a": -3.43, "field along c": -21.0, "mean": -9.29}}}, "its_mean_for_equal_paths": {"sign": "All 5 methods with a value have it negative, though they share that assumption.", "range_across_methods_1e-10_m3_C": 0.55, "as_percent_of_their_mean_size": 8.9}, "from_that_mean": {"r²SCAN": {"sign": "as of electrons", "Hall_density_1e22_per_cm3": 1.01, "Hall_density_per_atom": 0.102, "Hall_mobility_for_each_nm_of_path_cm2_V_s": 2.03}, "PBEsol": {"sign": "as of electrons", "Hall_density_1e22_per_cm3": 1.08, "Hall_density_per_atom": 0.109, "Hall_mobility_for_each_nm_of_path_cm2_V_s": 1.9}, "LAK": {"sign": "as of electrons", "Hall_density_1e22_per_cm3": 1.0, "Hall_density_per_atom": 0.102, "Hall_mobility_for_each_nm_of_path_cm2_V_s": 2.04}, "HSE06": {"sign": "as of electrons", "Hall_density_1e22_per_cm3": 0.981, "Hall_density_per_atom": 0.0994, "Hall_mobility_for_each_nm_of_path_cm2_V_s": 1.99}, "r²SCAN with spin–orbit coupling": {"sign": "as of electrons", "Hall_density_1e22_per_cm3": 1.01, "Hall_density_per_atom": 0.102, "Hall_mobility_for_each_nm_of_path_cm2_V_s": 2.04}}, "by_band_in_r²SCAN_for_equal_paths": {"about": "The bands near the Fermi level, upwards in energy, but for those with next to no part. Two that a screw axis sticks together on a face of the zone count as one.", "bands": [{"percent_of_the_conductivity": 48.9, "part_of_the_mean_Hall_coefficient_1e-10_m3_C": 12.8}, {"percent_of_the_conductivity": 51.1, "part_of_the_mean_Hall_coefficient_1e-10_m3_C": -19.0}]}, "magnetoresistance": {"about": "The rise of the resistivity in a field, in % and to no finer than 0.001, for equal paths. It depends only on the field times the path. A mean is over fields and currents along x, y and z. These values have no lab check.", "transverse_mean": {"r²SCAN": {"100 T nm": 3.8, "1000 T nm": 110.0}, "PBEsol": {"100 T nm": 3.7, "1000 T nm": 110.0}, "LAK": {"100 T nm": 3.8, "1000 T nm": 110.0}, "HSE06": {"100 T nm": 3.7, "1000 T nm": 110.0}, "r²SCAN with spin–orbit coupling": {"100 T nm": 4.4, "1000 T nm": 110.0}}, "longitudinal_mean": {"r²SCAN": {"100 T nm": 1.7, "1000 T nm": 25.0}, "PBEsol": {"100 T nm": 1.8, "1000 T nm": 27.0}, "LAK": {"100 T nm": 1.7, "1000 T nm": 24.0}, "HSE06": {"100 T nm": 1.7, "1000 T nm": 24.0}, "r²SCAN with spin–orbit coupling": {"100 T nm": 1.7, "1000 T nm": 23.0}}, "in_r²SCAN_at_100_T_nm": {"field along x": {"current along x": 2.0, "current along y": 3.3, "current along z": 4.7}, "field along y": {"current along x": 3.3, "current along y": 2.0, "current along z": 4.7}, "field along z": {"current along x": 3.2, "current along y": 3.2, "current along z": 1.1}}}, "Fermi_surface": {"r²SCAN": {"rho_lambda_1e-16_ohm_m2": {"along a": 41.5, "along c": 19.9, "mean": 30.5}, "mean_speed_1e5_m_s": 7.03, "ballistic_conductance_1e15_S_m2": {"(001)": 0.329, "(100)": 0.206, "(110)": 0.2, "(101)": 0.298, "(111)": 0.279}}, "PBEsol": {"rho_lambda_1e-16_ohm_m2": {"along a": 41.7, "along c": 20.0, "mean": 30.6}, "mean_speed_1e5_m_s": 6.55, "ballistic_conductance_1e15_S_m2": {"(001)": 0.328, "(100)": 0.205, "(110)": 0.2, "(101)": 0.297, "(111)": 0.278}}, "LAK": {"rho_lambda_1e-16_ohm_m2": {"along a": 41.7, "along c": 19.9, "mean": 30.6}, "mean_speed_1e5_m_s": 7.14, "ballistic_conductance_1e15_S_m2": {"(001)": 0.329, "(100)": 0.205, "(110)": 0.199, "(101)": 0.298, "(111)": 0.279}}, "HSE06": {"rho_lambda_1e-16_ohm_m2": {"along a": 43.5, "along c": 20.9, "mean": 32.0}, "mean_speed_1e5_m_s": 7.64, "ballistic_conductance_1e15_S_m2": {"(001)": 0.314, "(100)": 0.196, "(110)": 0.191, "(101)": 0.285, "(111)": 0.266}}, "r²SCAN with spin–orbit coupling": {"rho_lambda_1e-16_ohm_m2": {"along a": 41.5, "along c": 19.9, "mean": 30.5}, "mean_speed_1e5_m_s": 6.99, "ballistic_conductance_1e15_S_m2": {"(001)": 0.329, "(100)": 0.206, "(110)": 0.2, "(101)": 0.298, "(111)": 0.279}}}, "at_0_K": {"Hall_coefficient_1e-10_m3_C": {"r²SCAN": {"equal_mean_free_paths": {"field along a": -1.27, "field along c": -16.4, "mean": -6.32}, "equal_relaxation_times": {"field along a": -3.41, "field along c": -20.9, "mean": -9.24}}}, "largest_change_of_a_component_with_finer_meshes_and_sheets_in_r²SCAN": {"equal_mean_free_paths": {"1e-10_m3_C": 0.015, "percent_of_the_largest_component": 0.1}, "equal_relaxation_times": {"1e-10_m3_C": 0.028, "percent_of_the_largest_component": 0.1}}}, "copper_calculated_likewise": {"Hall_coefficient_at_295_K_1e-10_m3_C": {"with_the_phonons'_scattering": {"r²SCAN": -0.399, "PBEsol": -0.389, "RPBE": -0.477}, "equal_mean_free_paths": {"r²SCAN": -0.357, "PBEsol": -0.358, "LAK": -0.35, "HSE06": -0.375}, "equal_relaxation_times": {"r²SCAN": -0.452, "PBEsol": -0.453, "LAK": -0.444, "HSE06": -0.472}}, "transverse_magnetoresistance_at_100_T_nm_percent": {"r²SCAN": 0.027, "PBEsol": 0.027, "LAK": 0.027, "HSE06": 0.028}}, "structure_in_r²SCAN": {"conventional_cell": {"lengths_A": [7.1024, 7.1024, 4.0183], "angles_deg": [90.0, 90.0, 90.0]}, "primitive_vectors_A": [[7.1024, 0.0, 0.0], [0.0, 7.1024, 0.0], [0.0, 0.0, 4.0183]], "fractional_sites": [["Y", 0.182, 0.682, 0.0], ["Y", 0.818, 0.318, 0.0], ["Y", 0.318, 0.182, 0.0], ["Y", 0.682, 0.818, 0.0], ["B", 0.0, 0.0, 0.2031], ["B", 0.5, 0.5, 0.7969], ["B", 0.0, 0.0, 0.7969], ["B", 0.5, 0.5, 0.2031], ["B", 0.4128, 0.9128, 0.5], ["B", 0.5872, 0.0872, 0.5], ["B", 0.0872, 0.4128, 0.5], ["B", 0.9128, 0.5872, 0.5], ["B", 0.0384, 0.1757, 0.5], ["B", 0.9616, 0.8243, 0.5], ["B", 0.8243, 0.0384, 0.5], ["B", 0.1757, 0.9616, 0.5], ["B", 0.4616, 0.6757, 0.5], ["B", 0.5384, 0.3243, 0.5], ["B", 0.6757, 0.5384, 0.5], ["B", 0.3243, 0.4616, 0.5]]}, "notes_on_the_results": {"doubts": ["In r²SCAN its bands' parts of the mean Hall coefficient for equal paths nearly cancel, so unequal scattering could change even its sign.", "In r²SCAN its ρλ differs 2.1-fold between directions, so a polycrystal's Hall coefficient can lie far from this mean."]}, "run_times": ["r²SCAN relaxation of the crystal, with a search for lower electronic states, in our DFT code (20 atoms): 301 s on 32 vCPUs (Intel Xeon).", "r²SCAN Fermi sheets at 295 K, with their orbits in a magnetic field, in our DFT code (20 atoms): 126 s on 16 vCPUs (AMD EPYC).", "r²SCAN Fermi sheets at 0 K, with their orbits in a magnetic field, in our DFT code, 2 runs (20 atoms): 32 to 49 s each on 16 vCPUs (Intel Xeon).", "PBEsol Fermi sheets at 295 K, with their orbits in a magnetic field, in our DFT code (20 atoms): 95 s on 16 vCPUs (AMD EPYC).", "LAK Fermi sheets at 295 K, with their orbits in a magnetic field, in our DFT code (20 atoms): 125 s on 16 vCPUs (Intel Xeon).", "HSE06 Fermi sheets at 295 K, with their orbits in a magnetic field, in our DFT code (20 atoms): 116 s on 16 vCPUs (AMD EPYC).", "r²SCAN with spin–orbit coupling Fermi sheets at 295 K, with their orbits in a magnetic field, in our DFT code, in which at least one calculation stopped for want of memory: 305 s on 16 vCPUs (Intel Xeon).", "r²SCAN with spin–orbit coupling Fermi sheets at 295 K, with their orbits in a magnetic field, in our DFT code (20 atoms): 65 s on 16 vCPUs (AMD EPYC).", "r²SCAN with spin–orbit coupling Fermi sheets at 295 K, for the sum over their triangles, in our DFT code (20 atoms): 121 s on 16 vCPUs (Intel Xeon)."]}